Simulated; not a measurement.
{"material": "amorphous Si₈₁La₁₉ oxynitride with 16% N", "nominal_atomic_percent": {"La": 6.87, "N": 10.21, "O": 53.61, "Si": 29.31}, "how_its_cells_were_made": "The learned potential PET-MAD-S 1.6 cooled 6 melts of about 101 atoms (starting temperature 3800 to 4400 K) at 83 to 97 K/ps, with its pressure corrected to DFT's, to 45% of their starting temperature, and then to 300 K in a few ps. VASP, in r²SCAN+rVV10 without spin, then relaxed each glass's atoms and volume at 0 K. Springs kept the hot anions from pairing. So fast a quench leaves more disorder than a real glass has, and the composition may really crystallise or unmix.", "cell": "Number 5 of 6. One cell's values scatter about the glass's.", "atoms_in_the_cell": {"La": 8, "N": 10, "O": 55, "Si": 29}, "structure": {"method": "A learned potential's quench, last relaxed in r²SCAN+rVV10 by our DFT code.", "cubic_cell_side_angstrom": 11.288, "positions_angstrom": {"La": [[4.92, 4.92, 7.19], [10.37, 8.66, 9.33], [7.5, 0.58, 10.13], [8.94, 4.16, 4.68], [1.6, 7.37, 1.62], [2.24, 4.15, 10.89], [4.27, 1.06, 8.46], [3.23, 8.87, 5.87]], "N": [[0.98, 1.03, 3.56], [4.61, 2.2, 3.55], [9.5, 5.33, 2.49], [10.77, 9.98, 7.25], [9.54, 5.12, 6.9], [0.5, 9.9, 2.31], [1.36, 9.86, 4.81], [3.14, 0.36, 1.84], [0.56, 0.42, 0.7], [4.76, 2.84, 1.18]], "O": [[4.28, 3.55, 9.75], [9.41, 4.11, 0.07], [0.33, 3.58, 4.24], [2.16, 1.89, 10.21], [6.94, 1.29, 2.09], [0.84, 11.14, 9.22], [1.48, 0.53, 6.6], [11.26, 3.89, 8.66], [8.56, 7.93, 1.76], [8.38, 10.73, 5.95], [2.8, 6.0, 9.01], [2.15, 5.43, 4.05], [2.01, 8.07, 7.55], [9.85, 9.35, 4.23], [4.27, 8.2, 9.65], [7.45, 8.4, 5.27], [6.81, 3.78, 2.88], [5.9, 10.35, 9.4], [5.41, 1.38, 10.44], [9.38, 0.21, 2.05], [10.77, 1.87, 10.2], [4.64, 5.35, 3.3], [7.22, 6.46, 7.18], [6.65, 1.41, 8.0], [3.29, 0.55, 5.05], [7.47, 10.4, 3.56], [6.86, 3.54, 10.78], [7.09, 4.02, 7.66], [5.38, 5.91, 9.2], [5.77, 8.53, 7.37], [3.27, 7.66, 3.32], [3.98, 6.52, 5.62], [3.89, 10.14, 7.82], [8.87, 10.91, 8.71], [2.67, 3.17, 5.24], [6.48, 4.78, 5.21], [2.18, 2.97, 2.17], [1.19, 7.85, 10.2], [8.52, 8.68, 7.56], [8.33, 2.41, 5.98], [8.26, 8.32, 10.35], [0.49, 5.22, 0.85], [9.9, 9.69, 0.3], [7.45, 10.21, 0.93], [7.13, 6.33, 3.2], [0.19, 6.43, 8.39], [7.51, 5.83, 0.63], [10.8, 1.5, 7.6], [0.39, 7.58, 3.5], [10.84, 2.99, 1.94], [0.98, 4.87, 6.43], [3.55, 6.18, 0.11], [4.68, 2.43, 6.48], [8.79, 2.6, 8.71], [8.35, 5.45, 9.43]], "Si": [[0.17, 9.13, 3.86], [11.08, 5.1, 7.54], [10.39, 2.5, 8.77], [7.78, 11.2, 2.22], [7.68, 2.48, 7.44], [7.99, 4.73, 10.85], [6.17, 5.11, 3.68], [5.0, 9.28, 8.66], [3.55, 6.28, 4.08], [0.32, 0.07, 7.64], [7.22, 8.03, 6.84], [1.56, 4.3, 5.04], [8.15, 5.29, 7.83], [9.14, 10.24, 7.29], [5.31, 2.93, 10.84], [3.92, 2.08, 5.1], [5.88, 2.52, 2.47], [8.34, 9.67, 4.71], [8.25, 6.33, 2.01], [1.66, 0.21, 4.98], [4.15, 6.59, 9.94], [0.75, 2.6, 2.96], [1.56, 0.04, 2.12], [10.39, 4.48, 1.35], [1.64, 7.17, 8.79], [10.64, 10.71, 1.34], [8.4, 8.91, 0.5], [0.85, 0.99, 10.43], [3.55, 1.93, 2.13]]}}, "density": {"method": "The volume that VASP's r²SCAN+rVV10 gave after the learned potential's quench.", "known_error": "It was 4% from the measured density (root mean square) in 45 oxide glasses and dense films.", "g_per_cm3": 3.4}, "thermal_conductivity": {"method": "Calculated by the harmonic theory of Allen and Feldman, in r²SCAN+rVV10 without spin, by our plane-wave PAW DFT code. That relaxed the cell's atoms again at its volume, to 0.003 eV/Å, and found its force constants by perturbation theory, at 500 eV and Γ. They were interpolated to 4×4×4 wavevectors, with the long-ranged forces of the Born charges. A mode's diffusivity sums its couplings to the others by the heat flux, and we gave that sum's delta function a Gaussian's standard deviation of 1.4 meV, which is four spacings of the lower half of the modes. The modes have Bose–Einstein statistics, and the structure is frozen at every temperature. Anharmonicity, the long free paths of sound waves, any electrons' heat and a film's interfaces are left out.", "known_error": "It usually reads low, and it failed its check on films. For about 55 bulk oxide glasses at room temperature, it gave a median 0.8 of the measured value, and 0.65 to 1.1 for eight in ten. About a quarter of those were measured as diffusivities, which we multiplied by our own heat capacities. For 19 oxide and nitride films the median was 0.8 too, but that range was 0.5 to 1.6, and it predicted the changes between one laboratory's films no better than assuming none. In–Zn and In–Ga–Zn oxides read 0.45 to 0.75, and no oxide of Hf or Zr could be checked. Other temperatures are nearly unchecked, and the cold values can be much lower still, as Si₃N₄'s was at 100 K.", "at_300_k_w_per_m_k": 0.71, "along_x_y_and_z_at_300_k_w_per_m_k": [0.731, 0.671, 0.727], "by_temperature_w_per_m_k": {"100 K": 0.346, "150 K": 0.482, "200 K": 0.581, "250 K": 0.654, "300 K": 0.71, "400 K": 0.788, "500 K": 0.837, "600 K": 0.869}}, "dielectric_response": {"method": "Perturbation theory in r²SCAN+rVV10 by our DFT code, on a shifted 2×2×2 mesh, with the ions' part from the harmonic modes at Γ. One soft mode can dominate that part in a cell.", "known_error": "These weren't themselves checked against measurements. In 356 oxide cells both constants were a median 2% above those of a method in VASP, whose static constant erred by about 25% against measured oxides. That one was 1.6 to 1.8 times too high for five of nine films with much La or Zr, and only 0.4 to 0.6 of the four highest measured constants, those of Nb₂O₅, SrTa₂O₆, LaLuO₃ and a bismuth borate.", "electronic_dielectric_constant": 2.87, "static_dielectric_constant": 8.99, "mean_born_charges_e": {"La": 3.91, "N": -2.14, "O": -1.86, "Si": 3.19}}, "run_times": ["r²SCAN+rVV10 relaxation, perturbation theory with a field and Allen–Feldman sums in our DFT code (102 atoms): 559 s on 16 vCPUs (AMD EPYC)."]}